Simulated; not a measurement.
{"formula": "HfTaZn4", "space_group": "F-43m", "property": "electric field gradients and quadrupole couplings", "method": {"name": "r²SCAN", "program": "dft", "known_error": "In our tests on 74 crystals, none a known magnet or with a U, 83 quadrupole couplings lay typically 10% from the measured ones, but small ones can be far off, and in four salts with nearly degenerate d orbitals Fe's Mössbauer splittings were mostly 1.6 to 3 times too large."}, "notes": ["The gradients are for atoms at rest. Vzz is the tensor's principal value of largest size. A coupling is the size of eQVzz/h, for the isotope's tabulated quadrupole moment Q (Stone, IAEA, INDC(NDS)-0833, 2021).", "Spin–orbit coupling is left out, which can move the gradients at and beside Hf and Ta. In our tests it moved some heavy elements' by next to nothing, and Bi's in Bi₂Se₃ by over half.", "The remaining notes are on the crystal's structure and ground state.", "The magnetic orders were compared without spin–orbit coupling, which is strong on Ta, and can change which is lowest.", "r²SCAN can give a metal moments that are too large, or that the real one lacks, and can choose the wrong order."], "caution": "Some of these results are doubtful; see the notes after them.", "structure": {"cell": {"a": 7.164}, "sites": [["Hf", "4a", 0, 0, 0], ["Ta", "4c", 0.25, 0.25, 0.25], ["Zn", "16e", 0.6246, 0.6246, 0.6246]], "relaxed_in": "r²SCAN", "starting_structure": "a calculated one from the Alexandria database"}, "values": {"sites": {"Hf": {"Vzz_1e21_V_per_m2": -4.34, "asymmetry": 0.0, "isotope": "177Hf", "quadrupole_coupling_size_MHz": 354, "highest_NQR_line_MHz": 75.8}, "Ta": {"Vzz_1e21_V_per_m2": -5.38, "asymmetry": 0.0, "isotope": "181Ta", "quadrupole_coupling_size_MHz": 413, "highest_NQR_line_MHz": 88.4}, "Zn": {"Vzz_1e21_V_per_m2": 4.92, "asymmetry": 0.0, "Vzz_axis": "along ⟨111⟩", "isotope": "67Zn", "quadrupole_coupling_size_MHz": 14.5, "highest_NQR_line_MHz": 4.35}}}, "ground_state": {"method": "r²SCAN", "program": "dft", "energy_above_hull_meV_per_atom": 30, "magnetic_order": "antiferromagnetic"}, "notes_on_the_results": {"notes": ["Among the atoms of Zn, Vzz lies along 4 different directions.", "At Hf and Ta, a coarser mesh of k-points may change the gradient by up to a quarter, or by 0.04 × 10²¹ V/m² where it is small.", "The gradients are those of the magnetic state, whose order, uneven filling of the orbitals or slight distortion can give a site a gradient or an asymmetry that the structure's symmetry forbids. Where it makes a site's atoms differ, the largest is given. Vzz runs from +4.12 to +4.92 at Zn. An NQR line leaves out the hyperfine field of that order, which would split it.", "The remaining notes are on the crystal's structure and ground state.", "In its magnetic order, a distortion strains the crystal by up to 0.7% and shifts atoms by up to 0.02 Å, which is averaged out in the structure that is given."]}, "run_times": {"this_property": ["r²SCAN single point with electric field gradients, 2 runs (12 atoms, spin-polarised): 35 s (500 k-points) and 64 s (1,323 k-points) on 16 vCPUs (AMD EPYC)."]}}